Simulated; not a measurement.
{"formula": "BaSr3Ti4O12", "space_group": "I4mm", "property": "Seebeck coefficient against doping and temperature", "of": {"carriers": "electrons"}, "method": {"name": "Boltzmann equation at a constant relaxation time, on r²SCAN's bands with spin–orbit coupling", "program": "The DFT code and BoltzTraP2 26.3.1"}, "notes": ["BoltzTraP2 interpolated the bands from 141 k-points that symmetry leaves distinct, and misses further points near the edges by about 1 meV.", "Each mass is that of one parabolic band with as many electrons and the same conductivity or Seebeck coefficient.", "While one sign of carrier conducts, the coefficient depends on how the relaxation time changes with energy, and not on its length. The second set of values has scattering in proportion to the density of states, which in doped crystals missed measurements by more, nearly always falling short, and sometimes had the wrong sign.", "Doping only moves the Fermi level in the static crystal's bands, which is crude at 10²¹ per cm³. Phonon drag and polarons are left out, and whether the crystal can be so doped or so heated isn't calculated.", "The remaining notes are on the crystal's structure and ground state.", "The gap in r²SCAN is typically 20 to 30% too narrow, by our tests."], "caution": "Some of these results are doubtful; see the notes after them.", "values": {"net_doping_per_cm3": [1e+18, 1e+19, 1e+20, 1e+21], "seebeck_coefficient_microvolt_per_K": {"300 K": [-519, -323, -149, -56], "600 K": [-629, -432, -244, -112], "900 K": [-705, -507, -314, -156]}, "seebeck_coefficient_with_scattering_by_density_of_states_microvolt_per_K": {"300 K": [-456, -262, -95, 3], "600 K": [-551, -354, -167, -33], "900 K": [-613, -415, -223, -71]}, "seebeck_coefficient_by_axis_microvolt_per_K": {"a": {"300 K": [-519, -324, -149, -45], "600 K": [-623, -426, -236, -94], "900 K": [-690, -492, -299, -137]}, "c": {"300 K": [-504, -309, -140, -190], "600 K": [-783, -588, -414, -235], "900 K": [-867, -669, -471, -253]}}, "conductivity_over_relaxation_time_1e18_per_ohm_m_s": {"300 K": [0.042, 0.41, 4.0, 32], "600 K": [0.038, 0.38, 3.7, 31], "900 K": [0.034, 0.34, 3.3, 29]}, "conductivity_over_relaxation_time_by_axis_1e18_per_ohm_m_s": {"a": {"300 K": [0.061, 0.61, 5.9, 44], "600 K": [0.054, 0.54, 5.3, 40], "900 K": [0.046, 0.46, 4.5, 37]}, "c": {"300 K": [0.0031, 0.03, 0.26, 7.3], "600 K": [0.0042, 0.042, 0.46, 11], "900 K": [0.0084, 0.084, 0.9, 14]}}, "fermi_level_above_the_conduction_band_bottom_eV": {"300 K": [-0.09, -0.03, 0.05, 0.23], "600 K": [-0.24, -0.12, 0.01, 0.21], "900 K": [-0.42, -0.24, -0.06, 0.18]}, "conductivity_mass_in_electron_masses": {"300 K": [0.68, 0.68, 0.7, 0.89], "600 K": [0.75, 0.75, 0.77, 0.92], "900 K": [0.84, 0.84, 0.85, 0.97]}, "seebeck_mass_in_electron_masses": {"300 K": [1.2, 1.2, 1.3, 1.9], "600 K": [1.4, 1.4, 1.5, 2.1], "900 K": [1.7, 1.7, 1.8, 2.2]}, "highest_power_factor_over_relaxation_time_1e10_W_per_m_K2_s": {"300 K": 10, "600 K": 38, "900 K": 71}, "doping_at_that_power_factor_per_cm3": {"300 K": 1e+21, "600 K": 1e+21, "900 K": 1e+21}, "seebeck_coefficient_at_that_power_factor_microvolt_per_K": {"300 K": -56, "600 K": -112, "900 K": -156}, "with_a_coefficient_of_at_least_100_microvolt_per_K": {"highest_power_factor_over_relaxation_time_1e10_W_per_m_K2_s": {"300 K": 9.2}, "doping_at_that_power_factor_per_cm3": {"300 K": 2e+20}, "seebeck_coefficient_at_that_power_factor_microvolt_per_K": {"300 K": -107}}, "gap_of_these_bands_eV": 2.26}, "structure": {"cell": {"a": 7.844, "c": 7.927}, "sites": [["Ba", "2a", 0, 0, 0.0004], ["Sr", "2a", 0, 0, 0.4955], ["Sr", "4b", 0, 0.5, 0.4962], ["Ti", "8c", 0.2497, 0.2497, 0.744], ["O", "8c", 0.2472, 0.2472, 0.5089], ["O", "8d", 0.2512, 0, 0.2589], ["O", "8d", 0.2527, 0, 0.7565]], "relaxed_in": "r²SCAN", "starting_structure": "an ordered model of a disordered alloy, made by putting other elements into a structure from the Materials Project or the Crystallography Open Database and relaxing it with the learned potential PET-OMat"}, "ground_state": {"method": "r²SCAN", "program": "dft", "energy_above_hull_meV_per_atom": 5, "magnetic_order": "none"}, "notes_on_the_results": {"notes": ["The bands have a gap of 2.26 eV, against a gap of 2.26 eV without spin–orbit coupling.", "Within 0.3 eV of their bottom, the conduction bands have minima at Γ (one valley), at Γ (one valley, 0.21 eV higher) and at Γ (one valley, 0.23 eV higher).", "The values without an axis are for grains of all orientations side by side. It can conduct under 5% as well along c as it does at best, so the coefficient there is of little use.", "The highest power factor is sought among the dopings of 10¹⁷ to 10²¹ per cm³ that give the coefficient the carriers' own sign, and leave the Fermi level within 0.5 eV of the gap. At 300, 600 and 900 K it is still rising at one of those limits. At 300 K its coefficient is under 100 μV/K in size, so the carriers' own conduction of heat would leave a poor thermoelectric."], "on_the_method": {"known_error": "In our only tests with gaps over 1 eV in r²SCAN, on three oxides and TiCoSb, whose gaps reach 2.2 eV, it fell short of all 14 measured coefficients, typically by a third."}}, "run_times": {"this_property": ["r²SCAN+SOC single point with band energies, 3 runs (20 atoms, 32 k-points): from 32 s (bands at 27 k-points) to 62 s (bands at 88 k-points) on 16 vCPUs (AMD EPYC), summing to 2.2 min.", "BoltzTraP2, band interpolation and Boltzmann transport (20 atoms, 34 bands, 141 irreducible k-points): 13 s on 4 vCPUs (AMD EPYC).", "BoltzTraP2, band interpolation and search for valleys (20 atoms, 34 bands, 141 irreducible k-points): 4 s on 4 vCPUs (AMD EPYC).", "Together these used 36 vCPU-minutes."]}}